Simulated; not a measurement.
{"material": "amorphous Si₈₀Mg₂₀ oxynitride with 80% N", "nominal_atomic_percent": {"Mg": 8.75, "N": 45.0, "O": 11.25, "Si": 35.0}, "how_its_cells_were_made": "The learned potential PET-MAD-S 1.6 cooled 6 melts of about 100 atoms (starting temperature 3600 to 4200 K) at 79 to 91 K/ps, with its pressure corrected to DFT's, to 45% of their starting temperature, and then to 300 K in a few ps. VASP, in r²SCAN+rVV10 without spin, then relaxed each glass's atoms and volume at 0 K. Springs kept the hot anions from pairing. So fast a quench leaves more disorder than a real glass has, and the composition may really crystallise or unmix.", "cell": "Number 1 of 6. One cell's values scatter about the glass's.", "atoms_in_the_cell": {"Mg": 9, "N": 44, "O": 11, "Si": 34}, "structure": {"method": "A learned potential's quench, last relaxed in r²SCAN+rVV10 by our DFT code.", "cubic_cell_side_angstrom": 10.337, "positions_angstrom": {"Mg": [[5.33, 8.12, 0.36], [4.87, 3.39, 8.32], [7.87, 5.81, 10.27], [7.84, 1.74, 9.29], [3.46, 8.03, 5.0], [1.49, 0.44, 6.78], [9.94, 8.0, 0.65], [6.07, 3.68, 1.94], [5.65, 1.02, 0.78]], "N": [[8.52, 4.95, 8.61], [4.67, 5.31, 1.63], [5.85, 7.71, 2.51], [2.68, 7.04, 6.97], [0.4, 7.27, 4.97], [3.11, 9.59, 6.33], [9.63, 4.94, 3.49], [2.86, 8.9, 3.3], [1.57, 4.95, 5.77], [6.82, 7.29, 9.32], [1.94, 1.12, 2.61], [2.35, 4.86, 0.88], [4.15, 2.66, 1.38], [4.28, 4.65, 6.2], [9.37, 3.68, 6.11], [7.26, 8.5, 7.19], [10.31, 9.51, 6.67], [10.2, 9.7, 3.68], [8.55, 2.67, 3.21], [5.61, 9.47, 4.87], [1.22, 9.04, 1.2], [1.54, 2.38, 7.16], [4.95, 0.08, 2.34], [10.09, 6.15, 0.07], [10.24, 3.55, 1.15], [5.22, 0.89, 6.93], [6.64, 10.25, 9.37], [0.9, 4.44, 8.89], [3.21, 7.55, 0.62], [7.55, 10.01, 2.6], [3.51, 1.13, 4.51], [8.3, 8.56, 4.84], [1.72, 2.12, 10.1], [3.73, 6.31, 4.09], [4.14, 5.35, 9.0], [4.12, 9.13, 8.91], [6.98, 5.4, 6.55], [9.78, 1.96, 9.17], [1.6, 8.99, 8.73], [7.0, 2.84, 7.75], [4.54, 1.67, 9.35], [2.92, 3.76, 3.61], [9.77, 0.81, 1.47], [0.03, 6.89, 7.63]], "O": [[3.18, 0.12, 0.54], [6.01, 5.07, 3.87], [9.16, 8.83, 9.22], [7.66, 4.7, 1.47], [1.28, 6.67, 2.54], [5.11, 7.07, 7.07], [7.29, 1.98, 1.08], [6.27, 2.98, 5.28], [0.75, 2.66, 4.63], [9.19, 7.52, 2.55], [7.61, 0.68, 5.94]], "Si": [[3.3, 1.75, 0.19], [7.15, 9.41, 5.75], [3.11, 4.95, 4.86], [4.36, 0.18, 5.65], [3.4, 0.13, 2.99], [0.7, 10.31, 2.32], [3.0, 8.63, 7.7], [1.12, 6.51, 6.36], [8.03, 4.17, 7.26], [0.09, 1.99, 0.39], [3.61, 5.84, 0.23], [5.89, 4.6, 5.46], [6.67, 6.89, 7.53], [3.41, 4.05, 1.96], [0.9, 2.72, 8.68], [2.3, 2.19, 3.88], [9.99, 8.83, 5.21], [0.04, 8.58, 8.06], [5.08, 6.28, 3.05], [8.26, 1.23, 2.2], [5.07, 0.25, 8.58], [0.8, 3.48, 6.19], [7.47, 8.84, 8.85], [3.97, 5.94, 7.42], [8.68, 8.95, 3.26], [2.24, 7.92, 2.11], [6.58, 1.85, 6.46], [8.97, 4.06, 2.14], [9.46, 3.47, 4.41], [0.79, 4.76, 0.29], [10.3, 6.52, 3.47], [5.91, 9.31, 3.1], [2.57, 9.11, 10.19], [10.02, 5.64, 8.75]]}}, "density": {"method": "The volume that VASP's r²SCAN+rVV10 gave after the learned potential's quench.", "known_error": "It was 4% from the measured density (root mean square) in 45 oxide glasses and dense films.", "g_per_cm3": 2.96}, "thermal_conductivity": {"method": "Calculated by the harmonic theory of Allen and Feldman, in r²SCAN+rVV10 without spin, by our plane-wave PAW DFT code. That relaxed the cell's atoms again at its volume, to 0.003 eV/Å, and found its force constants by perturbation theory, at 500 eV and Γ. They were interpolated to 4×4×4 wavevectors, with the long-ranged forces of the Born charges. A mode's diffusivity sums its couplings to the others by the heat flux, and we gave that sum's delta function a Gaussian's standard deviation of 1.7 meV, which is four spacings of the lower half of the modes. The modes have Bose–Einstein statistics, and the structure is frozen at every temperature. Anharmonicity, the long free paths of sound waves, any electrons' heat and a film's interfaces are left out.", "known_error": "It usually reads low, and it failed its check on films. For about 55 bulk oxide glasses at room temperature, it gave a median 0.8 of the measured value, and 0.65 to 1.1 for eight in ten. About a quarter of those were measured as diffusivities, which we multiplied by our own heat capacities. For 19 oxide and nitride films the median was 0.8 too, but that range was 0.5 to 1.6, and it predicted the changes between one laboratory's films no better than assuming none. In–Zn and In–Ga–Zn oxides read 0.45 to 0.75, and no oxide of Hf or Zr could be checked. Other temperatures are nearly unchecked, and the cold values can be much lower still, as Si₃N₄'s was at 100 K.", "cautions": ["Some of these results are doubtful; see the notes after them."], "at_300_k_w_per_m_k": 1.33, "along_x_y_and_z_at_300_k_w_per_m_k": [1.21, 1.4, 1.38], "by_temperature_w_per_m_k": {"100 K": 0.505, "150 K": 0.806, "200 K": 1.03, "250 K": 1.2, "300 K": 1.33, "400 K": 1.49, "500 K": 1.6, "600 K": 1.66}, "notes_on_the_results": {"cautions": ["In this cell, halving or doubling the Gaussian changes the value at 100 K by 12%."]}}, "dielectric_response": {"method": "Perturbation theory in r²SCAN+rVV10 by our DFT code, on a shifted 2×2×2 mesh, with the ions' part from the harmonic modes at Γ. One soft mode can dominate that part in a cell.", "known_error": "These weren't themselves checked against measurements. In 356 oxide cells both constants were a median 2% above those of a method in VASP, whose static constant erred by about 25% against measured oxides. That one was 1.6 to 1.8 times too high for five of nine films with much La or Zr, and only 0.4 to 0.6 of the four highest measured constants, those of Nb₂O₅, SrTa₂O₆, LaLuO₃ and a bismuth borate.", "electronic_dielectric_constant": 3.75, "static_dielectric_constant": 9.86, "mean_born_charges_e": {"Mg": 2.1, "N": -2.38, "O": -2.05, "Si": 3.19}}, "run_times": ["r²SCAN+rVV10 relaxation, perturbation theory with a field and Allen–Feldman sums in our DFT code (98 atoms): 322 s on 16 vCPUs (AMD EPYC)."]}